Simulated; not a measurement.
{"series": "Scattering at the faces of Mo (bcc), with one adsorbed Ru in the cell", "what_changes": "the face", "about": "These values are gathered from the members' own records, and the series may have further members that aren't given here. A pair of members is compared in the methods that have both. The methods disagree on it if two put it in opposite orders, each by more than any stated margin, and it's otherwise too close to tell if one is within that margin. Signs are counted likewise. A percentage is null where the mean size is within the margin. Agreement between methods doesn't show that they're right.", "quantities": [{"quantity": "the defect's cross-section, in Å²", "methods_and_checks": ["Plane-wave PAW DFT in the DFT code gave the probabilities with which the face reflects each Bloch state at the Fermi level of a half-infinite crystal into each other one. Boltzmann's equation then gave what that costs a current along the face, with the crystal's own band velocities and one mean free path for all states. Nothing is fitted. Structures were relaxed in r²SCAN (with rVV10 under a sheet), in cells about 1 nm wide, but for steps and ordered layers. A learned potential first relaxed any defects and roughness, and annealed or melted any cover that was laid at random, which may have ordered. All methods share those structures. Faces and their endings were chosen by their geometry, and not by their energies. drift_lost is 0 for a face that keeps every electron's velocity along it, and 1 for a diffuse one, and it passes 1 where electrons are turned back. One minus it is the specularity that gives a thick film the same resistivity under Fuchs' boundary condition on this crystal's own Fermi surface. That isn't the one that the free-electron formula would fit, nor the share that keeps its wavevector. The added resistivity times the thickness is for one such face on a film that is much thicker than the mean free path, and doesn't depend on that path. Both are means over the current's directions in the face, unless one is named. A point defect's cross-section is the rise in drift_lost over the flat bare face's, times the area for each defect. The atoms are frozen. Left out are roughness on scales beyond the cell, any conduction by surface states or by a covering layer itself, collisions while an electron lingers at the face, and a thin film's own quantised bands. This method missed its lab check. The main method differed from 14 measured rises in resistivity of thin single-crystal films, of 6 elemental metals, by a factor of 1.8 on average (all too low), with a guessed roughness or cover and the other face diffuse. In the one magnet it was over fourfold too low. It differed from 12 measured effects of covering or roughening a face by a factor of 2.0 on average, and on differences between one metal's covers did hardly better than predicting none. Nearly all of those measurements are from one laboratory. No compound has a firm check. Earlier calculations of scattering at faces missed too. For adsorbates in eight small cells, a cutoff of 570 eV, a thicker slab and a denser self-consistent mesh each moved drift_lost by at most 1.5%, four times the summed k-points by at most 3% (but one bare face's by 7%), and a deeper and finer relaxation by at most 6%. Cells 1.5 times as wide moved it by at most 3% for four rough faces and by +13% for an oxidised one, and raised four lone adsorbates' cross-sections by 0 to 23%. A smearing of 0.2 eV can itself change a face's reflections. Quantum wave packets, in tight-binding models fitted to DFT, were run on wide unrelaxed films 4 to 10 nm thick, with a lifetime of 15 fs. Their rise over the bulk's resistivity was the following multiple of this model's for the same finite film: 1.07 to 1.4 for rough Cu(111) and Cu(100), 1.4 to 1.6 for rough Rh(111), 1.6 to 2.4 for rough Mo(100), 0.8 to 0.9 for flat Cu(111), 1.2 to 1.3 for flat Rh(111), and 1.6 to 1.9 for flat Mo(100). On flat Cu(100) they gave a rise of 2 to 4%, where this model gives under 0.5%."], "members": [{"member": "Mo(110)", "note": "It has one in each 112 Å².", "r²SCAN": 33.6, "PBEsol": 32.7, "LAK": 33.9}, {"member": "Mo(100)", "note": "It has one in each 159 Å². In this cell the flat bare face is reconstructed, with its outermost atoms 0.25 Å rms off the crystal's period. It may differ in another cell or when warm.", "r²SCAN": 18.3, "PBEsol": 18.3, "LAK": 18.3}, {"member": "Mo(211)", "note": "It has one in each 146 Å².", "r²SCAN": 26.8, "PBEsol": 23.3, "LAK": 29.5}], "agreement": {"margin": 1.5, "all methods": {"on_each_member's_sign": {"agree": 3, "disagree": 0}, "on_each_pair's_order": {"agree": 3, "disagree": 0}}, "PBEsol against r²SCAN": {"on_each_member's_sign": {"agree": 3, "disagree": 0}, "on_each_pair's_order": {"agree": 3, "disagree": 0}, "mean_difference": -1.47, "mean_absolute_difference_as_percent_of_the_mean_size": 5.6, "mean_absolute_difference_in_changes_between_members_as_percent_of_their_mean_size": 22.9}, "LAK against r²SCAN": {"on_each_member's_sign": {"agree": 3, "disagree": 0}, "on_each_pair's_order": {"agree": 3, "disagree": 0}, "mean_difference": 1.0, "mean_absolute_difference_as_percent_of_the_mean_size": 3.8, "mean_absolute_difference_in_changes_between_members_as_percent_of_their_mean_size": 17.6}}}, {"quantity": "the rise in resistivity times thickness for one defect on each nm², in µΩ cm nm", "methods_and_checks": ["Plane-wave PAW DFT in the DFT code gave the probabilities with which the face reflects each Bloch state at the Fermi level of a half-infinite crystal into each other one. Boltzmann's equation then gave what that costs a current along the face, with the crystal's own band velocities and one mean free path for all states. Nothing is fitted. Structures were relaxed in r²SCAN (with rVV10 under a sheet), in cells about 1 nm wide, but for steps and ordered layers. A learned potential first relaxed any defects and roughness, and annealed or melted any cover that was laid at random, which may have ordered. All methods share those structures. Faces and their endings were chosen by their geometry, and not by their energies. drift_lost is 0 for a face that keeps every electron's velocity along it, and 1 for a diffuse one, and it passes 1 where electrons are turned back. One minus it is the specularity that gives a thick film the same resistivity under Fuchs' boundary condition on this crystal's own Fermi surface. That isn't the one that the free-electron formula would fit, nor the share that keeps its wavevector. The added resistivity times the thickness is for one such face on a film that is much thicker than the mean free path, and doesn't depend on that path. Both are means over the current's directions in the face, unless one is named. A point defect's cross-section is the rise in drift_lost over the flat bare face's, times the area for each defect. The atoms are frozen. Left out are roughness on scales beyond the cell, any conduction by surface states or by a covering layer itself, collisions while an electron lingers at the face, and a thin film's own quantised bands. This method missed its lab check. The main method differed from 14 measured rises in resistivity of thin single-crystal films, of 6 elemental metals, by a factor of 1.8 on average (all too low), with a guessed roughness or cover and the other face diffuse. In the one magnet it was over fourfold too low. It differed from 12 measured effects of covering or roughening a face by a factor of 2.0 on average, and on differences between one metal's covers did hardly better than predicting none. Nearly all of those measurements are from one laboratory. No compound has a firm check. Earlier calculations of scattering at faces missed too. For adsorbates in eight small cells, a cutoff of 570 eV, a thicker slab and a denser self-consistent mesh each moved drift_lost by at most 1.5%, four times the summed k-points by at most 3% (but one bare face's by 7%), and a deeper and finer relaxation by at most 6%. Cells 1.5 times as wide moved it by at most 3% for four rough faces and by +13% for an oxidised one, and raised four lone adsorbates' cross-sections by 0 to 23%. A smearing of 0.2 eV can itself change a face's reflections. Quantum wave packets, in tight-binding models fitted to DFT, were run on wide unrelaxed films 4 to 10 nm thick, with a lifetime of 15 fs. Their rise over the bulk's resistivity was the following multiple of this model's for the same finite film: 1.07 to 1.4 for rough Cu(111) and Cu(100), 1.4 to 1.6 for rough Rh(111), 1.6 to 2.4 for rough Mo(100), 0.8 to 0.9 for flat Cu(111), 1.2 to 1.3 for flat Rh(111), and 1.6 to 1.9 for flat Mo(100). On flat Cu(100) they gave a rise of 2 to 4%, where this model gives under 0.5%."], "members": [{"member": "Mo(110)", "note": "It has one in each 112 Å².", "r²SCAN": 3.54, "PBEsol": 3.35, "LAK": 3.69}, {"member": "Mo(100)", "note": "It has one in each 159 Å². In this cell the flat bare face is reconstructed, with its outermost atoms 0.25 Å rms off the crystal's period. It may differ in another cell or when warm.", "r²SCAN": 2.34, "PBEsol": 2.24, "LAK": 2.46}, {"member": "Mo(211)", "note": "It has one in each 146 Å².", "r²SCAN": 3.07, "PBEsol": 2.6, "LAK": 3.5}], "agreement": {"margin": 0.2, "all methods": {"on_each_member's_sign": {"agree": 3, "disagree": 0}, "on_each_pair's_order": {"agree": 2, "disagree": 0, "too_close_to_tell": 1}}, "PBEsol against r²SCAN": {"on_each_member's_sign": {"agree": 3, "disagree": 0}, "on_each_pair's_order": {"agree": 3, "disagree": 0}, "mean_difference": -0.253, "mean_absolute_difference_as_percent_of_the_mean_size": 8.5, "mean_absolute_difference_in_changes_between_members_as_percent_of_their_mean_size": 30.8}, "LAK against r²SCAN": {"on_each_member's_sign": {"agree": 3, "disagree": 0}, "on_each_pair's_order": {"agree": 2, "disagree": 0, "too_close_to_tell": 1}, "mean_difference": 0.233, "mean_absolute_difference_as_percent_of_the_mean_size": 7.8, "mean_absolute_difference_in_changes_between_members_as_percent_of_their_mean_size": 25.8}}}]}